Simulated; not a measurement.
{"formula": "BaFeRuAs2", "space_group": "I-4m2", "property": "relaxed structure and formation energy", "method": {"name": "r²SCAN", "program": "our DFT code", "known_error": "On magnetic metals in our tests, it missed measured formation enthalpies by 0.08 eV per atom and volumes by 2% on average. Its competing phases and elements may have used any of our builds. Put on one zero, their energies agreed within 0.13 meV per atom in nine of ten, but about one magnetic run in fifty ended in another state."}, "notes": ["A learned potential took the relaxation's first steps, and DFT finished it. No distortion of lower symmetry was looked for, except any that an order of spins or orbitals brings, so the crystal may be unstable against one.", "The hull is built from a list of measured and predicted phases of these elements, in the same method. Most of those were relaxed by a learned potential and then loosely by DFT, which in a few left the potential's cell as it was.", "In our tests the cohesive energies of 22 transition metals missed by 0.4 eV per atom on average, and a compound carries its elements' errors in proportion.", "The states at the Fermi level are averaged over about 0.1 eV.", "Our list of phases has no other structure of this formula, so none was compared.", "The relaxed crystal is itself among the listed phases, one from the Materials Project.", "r²SCAN puts the magnetic metals Cr, Fe and Co too low in energy beside many of their compounds, so one that has been made can seem unstable, most of all where that element is among its competing phases. In our tests, the formation energies of CoSb, Co₂P, Zr₂Co, HfCo₂, FeGe, FeSi and Cr₃Si lay about 0.1 to 0.2 eV per atom above measured ones, but those of Pt's alloys with Cr or Fe (CrPt₃, FePt, FePt₃ and Fe₃Pt) lay about as far below.", "r²SCAN can give a metal moments that are too large, or that the real one lacks, and can choose the wrong order."], "structure": {"cell": {"a": 4.025, "c": 13.068}, "sites": [["Ba", "2a", 0, 0, 0], ["Fe", "2c", 0, 0.5, 0.25], ["Ru", "2d", 0, 0.5, 0.75], ["As", "4e", 0, 0, 0.3538]], "relaxed_in": "r²SCAN", "before_relaxation": {"source": "a calculated one from the Materials Project", "space_group": "I-4m2", "cell": {"a": 4.095, "c": 12.647}, "sites": [["Ba", "2a", 0, 0, 0], ["Fe", "2c", 0, 0.5, 0.25], ["Ru", "2d", 0, 0.5, 0.75], ["As", "4e", 0, 0, 0.349]]}}, "values": {"formation_energy_eV_per_atom": -0.69, "energy_above_hull_meV_per_atom": 58, "cohesive_energy_eV_per_atom": 4.44, "band_gap_eV": 0.0, "states_at_fermi_level_per_eV_per_atom": 0.21, "unenhanced_sommerfeld_coefficient_mJ_per_K2_per_mol_of_atoms": 0.5, "density_g_per_cm3": 6.97, "volume_Å3_per_atom": 21.17, "magnetic_order": "antiferromagnetic", "kind_of_order_is_decided_in_this_method": true, "net_moment_μB_per_formula_unit": 0.0, "dimensions_of_bonding": 3, "is_polar": false, "nearest_neighbours_Å": {"Fe–As": 2.43, "Ru–As": 2.43, "Ba–As": 3.43}, "neighbours": {"Ba": "8 As at 3.43 Å [BaAs₈ cube]", "Fe": "4 As at 2.43 Å and 4 Ru at 2.85 Å [FeAs₄ tetrahedron]", "Ru": "4 As at 2.43 Å and 4 Fe at 2.85 Å [RuAs₄ tetrahedron]", "As": "2 Fe at 2.43 Å, 2 Ru at 2.43 Å and 4 Ba at 3.43 Å"}, "shortest_distances_of_other_pairs_Å": {"Ba–Fe": 3.84, "Ba–Ru": 3.84}, "lowest_mixture_of_other_formulas": [{"formula": "BaFe2As2", "space_group": "I4/mmm", "share_of_atoms": 0.5, "formation_energy_eV_per_atom": -0.684, "structure_is_from": "the Materials Project"}, {"formula": "BaRu2As2", "space_group": "I4/mmm", "share_of_atoms": 0.5, "formation_energy_eV_per_atom": -0.813, "structure_is_from": "the Materials Project"}], "energy_above_that_mixture_meV_per_atom": 58}, "repeats": [{"of": "relaxation and ground state", "report": ["VASP relaxed BaFeRuAs₂ again in r²SCAN, from our DFT code's structure but with its own starting spins, with VASP's own PAW files and energies of the elements. Our DFT code's values are in brackets.", "It has space group I-4m2, with a = 4.022 Å (4.025 Å), c = 13.077 Å (13.068 Å), and no atom shifted by more than 0.001 Å within the cell.", "Formation energy: −0.694 eV per atom (−0.690).", "Volume: 21.15 Å³ per atom (21.17).", "Gap: 0.00 eV (0.00).", "Net moment: 0.00 μB per formula unit (0.00).", "Largest site moment: 2.74 μB (2.74).", "Magnetism: antiferromagnetic, with no net moment. Spins are opposed in all of the Fe–Fe pairs at 4.02 Å and in none at 5.69 Å. The spins form alternating (110) layers, 2.8 Å apart. The moments within atomic spheres, whose radii are about 0.4 of each atom's shortest bond and so grow with it, are Fe ±2.74 μB.", "This is the lowest state found from nine collinear starts. On one structure close to the final one, rougher runs with fewer k-points give the states these energies in meV per Fe, by the share of Fe–Fe pairs that are opposed: this order (all at 4.02 Å and half at 7.13 Å), −285; half at 4.02 Å and half at 7.13 Å, −152; none at 4.02 Å and all at 7.13 Å, −4.5; parallel, 0. With each relaxed and with the full k-points, this state lies 240 meV per Fe below parallel spins."], "run_times": {"this_calculation": ["The learned potential PET-OMat, finite-difference Hessian to precondition DFT's relaxation, 5 runs: from 10 s to 12 s (both of those: 5 atoms) on 4 vCPUs (AMD EPYC), summing to 54 s."]}}], "notes_on_the_results": {"notes": ["Through its 8 As, Ba shares faces with 4 Ba, edges with 4 Ba, 4 Fe and 4 Ru, and corners with 8 Fe and 8 Ru. Through its 4 As, Fe shares edges with 4 Ba and 4 Ru, and corners with 8 Ba and 4 Fe (Fe–As–Fe 112°). Through its 4 As, Ru shares edges with 4 Ba and 4 Fe, and corners with 8 Ba and 4 Ru (Ru–As–Ru 112°).", "The formation energy is relative to bcc Ba, ferromagnetic bcc Fe, hcp Ru and black As (not its usual form).", "It has no gap, as the valence and conduction bands overlap, by at least 0.42 eV."]}, "run_times": {"relaxation_and_ground_state": ["The learned potential PET-OMat, first guess at the structure, which DFT may not use (5 atoms): 6 s on 4 vCPUs (Intel Xeon).", "Our DFT code, r²SCAN single point, 4 runs (5 atoms, spin-polarised): from 30 s (100 k-points) to 54 s (576 k-points, light settings) on 4 vCPUs (AMD EPYC), summing to 2.7 min.", "Our DFT code, r²SCAN relaxation, 4 runs (5 atoms, 400 k-points): from 13 s (2 steps) to 35 s (spin-polarised, 7 steps) on 4 vCPUs (AMD EPYC), summing to 1.7 min.", "Our DFT code, r²SCAN relaxation (10 atoms, 200 k-points, spin-polarised, 6 steps): 28 s on 16 vCPUs (AMD EPYC).", "Our DFT code, r²SCAN single point, 9 runs: from 13 s (5 atoms, 400 k-points, light settings) to 60 s (5 atoms, 972 k-points, spin-polarised) on 4 vCPUs (AMD EPYC), summing to 4.8 min.", "Our DFT code, r²SCAN single point, 3 runs (10 atoms, spin-polarised): from 10 s (420 k-points) to 21 s (288 k-points, light settings) on 16 vCPUs (AMD EPYC), summing to 50 s.", "Our DFT code, r²SCAN single point with band energies, 4 runs (10 atoms, 420 k-points, spin-polarised): from 21 s (bands at 34 k-points) to 80 s (bands at 583 k-points) on 16 vCPUs (AMD EPYC), summing to 2.8 min.", "Together these used 1.7 vCPU-hours."]}}